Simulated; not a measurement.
{"formula": "NiV(BO3)2", "space_group": "P-1", "property": "band gap", "method": {"name": "HSE06, without phonons or spin–orbit coupling", "program": "dft", "known_error": "In our tests on 44 magnetic insulators of 3d metals, HSE06 missed the measured gap, mostly an edge of absorption, by 0.7 eV on average, and was usually too wide."}, "notes": ["Whether the gap is direct is judged in the zone of the magnetic cell, which is twice as large as the crystal's primitive cell and folds its bands.", "Excitations within a partly filled d shell can absorb light far below this gap.", "The remaining notes are on the crystal's structure and ground state.", "The crystal's structure is within 0.1 Å of space group R-3.", "r²SCAN+U can choose the wrong magnetic order, or give one to a crystal that really has none.", "With a U, an order of the d orbitals can distort a crystal far more than it really does."], "structure": {"cell": {"a": 4.584, "b": 4.596, "c": 5.466, "alpha": 90.48, "beta": 114.58, "gamma": 119.59}, "sites": [["Ni", "1a", 0, 0, 0], ["V", "1g", 0, 0.5, 0.5], ["B", "2i", 0.4928, 0.2448, 0.7405], ["O", "2i", 0.1996, 0.466, 0.2607], ["O", "2i", 0.203, 0.2643, 0.7402], ["O", "2i", 0.4806, 0.9405, 0.742]], "relaxed_in": "r²SCAN+U (U = 2.4 eV on Ni and 1 eV on V)", "starting_structure": "a calculated one from the Open Quantum Materials Database"}, "values": {"band_gap_eV": 2.85, "gap_type": "indirect, but nearly direct", "least_direct_gap_eV": 2.86, "sizes_of_the_largest_moments_within_atomic_spheres_μB": {"Ni": 1.73, "V": 0.82}}, "ground_state": {"method": "r²SCAN+U", "program": "dft", "energy_above_hull_meV_per_atom": 14, "band_gap_eV": 1.33, "magnetic_order": "antiferromagnetic"}, "notes_on_the_results": {"notes": ["The remaining notes are on the crystal's structure and ground state.", "The crystal's relaxation began in space group R-3 with 10 atoms in the primitive cell, and didn't keep that symmetry."]}, "run_times": {"this_property": ["HSE06 single point with band energies (20 atoms, 48 k-points, bands at 7 k-points, spin-polarised): 62 s on 16 vCPUs (AMD EPYC)."]}}